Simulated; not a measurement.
{"step": "SiCl2SiCl3* → SiCl3* + SiCl2*", "face": "ScSi(010)", "about": "Part of a network of reactions for the thermal atomic layer deposition of ScSi on itself. The slab was cut from the crystal at rev-vdW-DF2's lattice (a = 3.975, b = 9.870, c = 3.658 Å), and is 7.6 Å thick, with its lowest 50% of atoms held and Sc and Si outermost. In rev-vdW-DF2 it had the lowest surface energy of 26 endings of 9 low-index faces that aren't polar, each in its smallest cell, at chemical potentials midway between those of the film's equilibria with its two neighbouring solids. In rev-vdW-DF2's tests of this slab with Cl, CO and an adatom, a finer k-mesh than the energies' moved an energy of adsorption by up to 0.01 eV (0.6%), a wider cell (where the site was the same) by 0.007 eV (0.3%), and more held layers by 0.02 eV (1.1%), where the percentages are of those energies' mean size. Its low work function can bring the program's warning of density in the vacuum, but 7.5 Å more vacuum moved the energies of HN(CH₃)₂, CH₃ and Br by at most 0.001 eV (0.1% of their binding).", "method": "Plane-wave PAW DFT in our DFT code. rev-vdW-DF2 made the structures and vibrations, from starts that learned potentials proposed, and r²SCAN+rVV10, optB88-vdW and RPBE are single points on those structures. optB88-vdW is close kin to rev-vdW-DF2, so their agreement shows little, and RPBE has no dispersion, so it binds large fragments too weakly. A star marks what is adsorbed. Each fragment is alone in its cell on a clean face, where a film that grows is crowded and rough. Energies are electronic, with no zero-point energy unless they say so. The slab is Sc32Si32, with its lowest 32 atoms held, in a cell of 1.16 nm² by 27.5 Å, with a dipole correction. Its k-mesh is 2×2 shifted for structures and 3×3 for energies, which are extrapolated from a Gaussian smearing of 0.2 eV. Each energy had a search for lower electronic states. rev-vdW-DF2's also tested for a magnet, and the other methods have spin only where it found one. Wavenumbers are with the slab held still, so by the reduced mass the stretch of a bond to one of its atoms is too low, by up to about half where that atom is much the lighter. Reactants and products are each at their lowest found, and apart, from runs that aren't among those timed here. Atoms count as bonded within 1.22 times the sum of their covalent radii plus 0.1 Å, and hollows of different stacking aren't told apart.", "search": "The learned potential PET-MAD began 36 scans and 80 guesses with the bonds half made, and refined the lowest, which it also tried at 24 other places. Another learned potential climbed from 32 copies of the lowest tops. A second search began from a low pose of SiCl2SiCl3* that DFT had relaxed, and DFT also tried pulling that apart. DFT tried 1 of the lowest paths, and a lower one may exist. Moves between sites and conformers are taken to be faster than the step. One calculator jumped between all these structures, which is the likely cause of any warning on its trajectory's energy.", "known_errors": ["Against 15 barriers of small molecules on Ru, Rh, Ir and NiAl, derived from measurements (three are those of functionals that match molecular beams, one of them RPBE), the mean absolute error was 0.41 eV (46% of the mean size) in rev-vdW-DF2, 0.50 (55%) in r²SCAN+rVV10, 0.35 (39%) in optB88-vdW and 0.16 (18%) in RPBE. On average rev-vdW-DF2 put the 7 from the gas 0.56 eV (77%) too low, the 5 splittings on the surface 0.29 eV (31%) too low and the 3 recombinations 0.28 eV (22%) too high. In rev-vdW-DF2, 29 differences between them of over 0.2 eV (0.87 on average) were 58% off, and 86% had the right sign. So rev-vdW-DF2 missed our pass mark (0.2 eV and 25%, with differences under 50% off and 85% right in sign). RPBE met it. Trends between faces are barely tested. No measured case had a halogen, a precursor or a large ligand, or was on Mo or a silicide.", "A random 162 steps were searched again on PET-MAD alone, about three times as hard and from another seed. In rev-vdW-DF2 its top was over 0.1 eV lower (about 14% of a typical barrier) in 24, and that much higher in 11. Only 10 of the lower ones were converged saddles that lead to the products, and those were at most 0.5 eV lower.", "As a test of the program alone, VASP made r²SCAN+rVV10 single points on the same structures for 1099 steps of smaller fragments without spin. Its barriers differed from our DFT code's by a mean 0.004 eV (0.6% of their mean size), and by at most 0.03."], "outcome": "On the lowest proposed path DFT couldn't converge this step's saddle, so the barrier is only an estimate, which may be too high or too low. The top is no stationary point: DFT relaxed it with its reacting coordinates held where PET-MAD's path was highest, and with springs on any other bond within the adsorbate that was about to part. ", "reaction_energy_eV": {"rev-vdW-DF2": -1.05, "r²SCAN+rVV10": -0.96, "optB88-vdW": -1.06, "RPBE": -1.12, "range": "0.16 eV, 15% of their mean size (0.10 eV without RPBE)", "signs": "agree"}, "in_rev-vdW-DF2": {"apart": {"SiCl2SiCl3*": "Cl to 1 Sc (×3); Si to 2 Sc and 1 Si; Cl to 2 Sc", "SiCl3*": "Si to 1 Sc; Cl to 1 Sc; Cl to 2 Sc", "SiCl2*": "Cl to 2 Sc (×2); Si to 4 Sc and 1 Si"}, "at_the_top": {"bonds_to_the_slab_Å": {"Cl1–Sc(s)": [2.53], "Si2–Sc(s)": [2.68], "Cl6–Sc(s)": [2.61], "Cl7–Sc(s)": [2.62]}, "own_bonds_Å": {"Cl1–Si2": 2.32, "Si2–Cl3": 2.13, "Si2–Si4": 2.77, "Si4–Cl5": 2.08, "Si4–Cl6": 2.24, "Si4–Cl7": 2.22}, "bader_charge_e": -1.21, "bader_charges_e": {"Cl1": -0.73, "Si2": 0.86, "Cl3": -0.74, "Si4": 1.6, "Cl5": -0.71, "Cl6": -0.74, "Cl7": -0.75}, "work_function_eV": {"clean": 2.93, "with_it": 4.21}, "d_band_centre_of_the_bonded_atoms_when_clean_eV": 1.38, "largest_move_of_a_slab_atom_Å": 0.1, "wavenumbers_cm-1": "28i 27 43 48 63 70 78 92 100 128 138 149 172 192 209 214 289 355 368 441 495", "structure_Å": "Cl1 0.00 0.00 2.60; Si2 1.52 -1.74 2.32; Cl3 2.47 -1.41 4.19; Si4 -0.54 -3.30 3.31; Cl5 -0.82 -3.56 5.35; Cl6 -2.66 -2.92 2.69; Cl7 -0.26 -5.41 2.68; Sc(s) -0.26 0.09 0.09; Sc(s) 2.64 -2.59 0.04; Sc(s) -2.75 -2.62 0.10; Sc(s) 0.17 -5.29 0.09"}}, "notes": ["Past the top further bonds part, to give SiCl3* + SiCl* + Cl*, so the path doesn't end at the equation's products, and any backward rate follows only from detailed balance."], "doubts": ["Some of these results are doubtful; see the notes after them."], "notes_on_the_results": {"doubts": ["SiCl2SiCl3* is 0.14 eV higher in rev-vdW-DF2 in the lowest pose found with no bond past the usual limit."]}, "run_times": ["a search for a fragment's poses with the learned potential PET-MAD (71 atoms): 590 s on 16 vCPUs (AMD EPYC).", "a search for a step's saddles with the learned potential PET-MAD, 2 runs (71 atoms): 1,154 to 2,455 s each on 16 vCPUs (AMD EPYC, Intel Xeon).", "rev-vdW-DF2 search for a saddle and its ends in our DFT code, with the learned potential PET-MAD choosing the steps, 4 runs (71 atoms): 1,574 to 5,599 s each on 16 vCPUs (AMD EPYC, Intel Xeon).", "rev-vdW-DF2 relaxation of a slab in our DFT code (64 atoms): 66 s on 16 vCPUs (Intel Xeon).", "rev-vdW-DF2 single point on a slab in our DFT code, with a search for lower electronic states, 3 runs (64 to 71 atoms): 44 to 457 s each on 16 vCPUs (AMD EPYC, Intel Xeon).", "r²SCAN+rVV10 single point on a slab in our DFT code, with a search for lower electronic states, 2 runs (64 to 71 atoms): 156 to 309 s each on 16 vCPUs (Intel Xeon).", "optB88-vdW single point on a slab in our DFT code, with a search for lower electronic states, 2 runs (64 to 71 atoms): 57 to 62 s each on 16 vCPUs (AMD EPYC, Intel Xeon).", "RPBE single point on a slab in our DFT code, with a search for lower electronic states, 2 runs (64 to 71 atoms): 38 to 92 s each on 16 vCPUs (AMD EPYC, Intel Xeon).", "searches for saddles and their ends with a learned potential, and not DFT (71 atoms): 34 s on one shared H100.", "rev-vdW-DF2 force constants of an adsorbate by finite differences in our DFT code, 2 runs (71 atoms): 220 to 477 s each on 16 vCPUs (AMD EPYC)."]}